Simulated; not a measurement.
{"formula": "HfPdAgAl", "space_group": "F-43m", "property": "orbital make-up of the electronic states", "method": {"name": "r²SCAN, with Löwdin's projections of the states", "program": "our DFT code", "known_error": "In our tests on 61 crystals, our DFT code and VASP agreed within 0.05 eV on a centre and 1 point on a share nine times in ten, but another choice of orbitals often changes a share by 10 to 60% of itself, and typically moves a centre by 0.1 eV, or by 0.3 for an early metal's d and 0.7 for a metal's p."}, "notes": ["Our DFT code projects the states on free atoms' orbitals, made orthogonal by Löwdin's method, and our own script averages over energy, so counts and shares are approximate.", "A shell's centre is the mean energy of the middle 80% of its filled states, over all its element's atoms, and its marks are the means around their 10% and 90% points. Its count includes its share of the bonds, so a formally empty shell has one too.", "Energies are from the Fermi level, and states are counted down to −12 eV, or −17 for Hf 5d and Al 3p. A shell may have gaps between its marks, so its centre is a mean and needn't be a level. Weight in a distant band can pull a mark far out, and the centre too.", "Densities of states are of both spins, and are converged to about 5%, except beside narrow peaks and in dips. Those at the Fermi level are averaged over about 0.1 eV, so beside a steep edge they take in its tail.", "The rest of the states lies in shells that aren't named, such as most elements' outer s, or in no orbital, as between the atoms. Most metals' empty p shells aren't projected on, so their neighbours' counts and shares take in part of that weight.", "These states are calculated without spin–orbit coupling, which would split Hf 5d."], "structure": {"cell": {"a": 6.466}, "sites": [["Hf", "4a", 0, 0, 0], ["Pd", "4c", 0.25, 0.25, 0.25], ["Ag", "4d", 0.75, 0.75, 0.75], ["Al", "4b", 0.5, 0.5, 0.5]], "relaxed_in": "r²SCAN", "starting_structure": "a calculated one from the Alexandria database"}, "values": {"filled_shells": {"Hf 5d": {"electrons_per_atom": 3.1, "centre_eV": -2.72, "lower_mark_eV": -6.4, "upper_mark_eV": -0.3}, "Pd 4d": {"electrons_per_atom": 9.2, "centre_eV": -3.74, "lower_mark_eV": -5.1, "upper_mark_eV": -2.3}, "Ag 4d": {"electrons_per_atom": 9.7, "centre_eV": -5.9, "lower_mark_eV": -6.6, "upper_mark_eV": -4.3}, "Al 3p": {"electrons_per_atom": 2.6, "centre_eV": -3.15, "lower_mark_eV": -6.4, "upper_mark_eV": -0.6}}, "states_at_the_fermi_level_per_eV_per_atom": 0.36, "mean_states_per_eV_per_atom_in_ranges_from_the_fermi_level": {"−1.5 to 0 eV": 0.53, "−0.3 to 0 eV": 0.5, "0 to 0.3 eV": 0.28, "0 to 1.5 eV": 0.31}, "shares_at_the_fermi_level_percent": {"Hf 5d": 52, "Al 3p": 19, "Pd 4d": 13, "Ag 4d": 6, "the rest": 10}, "states_at_the_fermi_level_per_eV_per_atom_of_its_element": {"Hf 5d": 0.75, "Pd 4d": 0.19, "Ag 4d": 0.084, "Al 3p": 0.27}}, "ground_state": {"method": "r²SCAN", "program": "our DFT code", "energy_above_hull_meV_per_atom": 102, "magnetic_order": "none"}, "notes_on_the_results": {"notes": ["Within 1.5 eV of the Fermi level the density of states, per eV and atom and averaged over about 0.1 eV, is highest (0.63) at −1.35 eV. It stays above half of that from −2.03 to +0.08 eV, which reaches beyond those 1.5 eV. Within 1.5 eV of the Fermi level it is lowest (0.20) at +0.45 eV."]}, "run_times": {"this_property": ["Our DFT code, r²SCAN single point with density of states (4 atoms, 10×10×10 k-mesh, 18×18×18 k-mesh for the density of states): 21 s on 4 vCPUs (AMD EPYC)."]}}